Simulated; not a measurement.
{"formula": "Fr2PuO2Cl4", "space_group": "C2/m", "property": "relaxed structure and formation energy", "method": {"name": "r²SCAN+U (U = 1 eV on Pu)", "program": "dft", "known_error": "On 18 oxides and halides of Np and Pu in our tests, each left out of the fit of its elements' energies, it missed measured formation enthalpies by 0.04 eV per atom on average, but, partly against estimated enthalpies, it put some halides 0.05 to 0.27 too low."}, "notes": ["DFT took every step of the relaxation. No distortion of lower symmetry was looked for, except any that an order of spins or orbitals brings, so the crystal may be unstable against one.", "The values with spin–orbit coupling rest on a further run, with no atom moved and the spins started along c. All the others leave it out.", "The hull is built from a list of measured and predicted phases of these elements, in the same method. Most of those were relaxed by a learned potential and then loosely by DFT, which in a few left the potential's cell as it was.", "The energies of the metals with a U, and of O₂, F₂ and Cl₂, each have a shift that is fitted to measured formation enthalpies.", "The density takes Pu's mass number as 244.", "The formation energy is relative to bcc Fr (a calculated form, as the solid has never been made), Pu's fitted energy, O₂'s fitted energy and Cl₂'s fitted energy.", "Our list of phases has no other structure of this formula, so none was compared.", "Nearly all the compounds of Fr from which the hull is built are copies of like elements' compounds, so a missing competing phase is likelier than usual.", "The moments on plutonium are the spins alone, without the orbital moment, which opposes the spin and is usually as large or larger. The real moments on plutonium, and their order, may be quite different, or they may vanish.", "Francium and plutonium have no stable isotopes, so this crystal is radioactive.", "The formation energy isn't corrected for spin–orbit coupling.", "In our tests on NpO₂ and PuO₂, the gap in r²SCAN+U was 0.9 to 1.4 eV too narrow (against the measured gaps in McCleskey et al., J. Appl. Phys. 113, 013515, 2013).", "r²SCAN+U can choose the wrong magnetic order, or give one to a crystal that really has none."], "caution": "Some of these results are doubtful; see the notes after them.", "values": {"formation_energy_eV_per_atom": -2.252, "energy_above_hull_meV_per_atom": 0, "band_gap_eV": 1.78, "gap_is_direct": false, "least_direct_gap_eV": 1.85, "density_g_per_cm3": 5.09, "volume_Å3_per_atom": 31.3, "magnetic_order": "ferromagnetic", "kind_of_order_is_decided_in_this_method": false, "net_moment_μB_per_formula_unit": 2.0, "band_gap_with_spin_orbit_eV": 1.73, "dimensions_of_bonding": 3, "is_polar": false, "nearest_neighbours_Å": {"Pu–O": 1.74, "Pu–Cl": 2.68, "Fr–Cl": 3.63}, "neighbours": {"Fr": "8 Cl at 3.63 to 3.72 Å and 3 O (1 at 3.66 and 2 at 4.00 Å) [1 more O at 4.54 Å]", "Pu": "2 O at 1.74 Å (180° apart) and 4 Cl at 2.68 Å [PuO₂Cl₄ octahedron, uneven bonds]", "O": "1 Pu at 1.74 Å and 3 Fr (1 at 3.66 and 2 at 4.00 Å)", "Cl": "1 Pu at 2.68 Å and 4 Fr at 3.63 to 3.72 Å"}, "lowest_mixture_of_other_formulas": [{"formula": "FrCl3", "space_group": "Pnma", "share_of_atoms": 0.444, "formation_energy_eV_per_atom": -1.196, "structure_is_by_analogy": true}, {"formula": "PuO2", "space_group": "Fm-3m", "share_of_atoms": 0.333, "formation_energy_eV_per_atom": -3.613, "structure_is_from": "the Materials Project"}, {"formula": "FrCl", "space_group": "Pm-3m", "share_of_atoms": 0.222, "formation_energy_eV_per_atom": -2.158, "structure_is_by_analogy": true}], "energy_above_that_mixture_meV_per_atom": -37}, "structure": {"cell": {"a": 12.184, "b": 7.847, "c": 5.951, "beta": 98.1}, "sites": [["Fr", "4i", 0.3394, 0, 0.6882], ["Pu", "2a", 0, 0, 0], ["O", "4i", 0.1087, 0, 0.2233], ["Cl", "8j", 0.0999, 0.2475, 0.793]], "relaxed_in": "r²SCAN+U (U = 1 eV on Pu)", "before_relaxation": {"source": "a guess, made by putting other elements into another crystal's structure, with its cell estimated from like compounds, by learned potentials and a fit to DFT's volumes", "space_group": "C2/m", "cell": {"a": 12.264, "b": 7.793, "c": 5.908, "beta": 96.11}, "sites": [["Fr", "4i", 0.3405, 0, 0.6986], ["Pu", "2a", 0, 0, 0], ["O", "4i", 0.1108, 0, 0.2228], ["Cl", "8j", 0.1023, 0.2497, 0.7856]]}}, "notes_on_the_results": {"notes": ["The lowest orders that were compared lie within 1 meV per magnetic atom of each other, so in this method the crystal would order only below about 10 K, if at all, unless other pairs of spins couple more strongly.", "The relaxed crystal is itself among the listed phases, one built by analogy with a form of Cs₂PuO₂Cl₄.", "The magnetic order is undecided, since the lowest states are too close to rank with confidence.", "The gap depends on the order: in r²SCAN+U and on the same k-points, another state, with opposed spins and no net moment, has a gap that is 0.08 eV wider.", "Occupations of the f shells' natural orbitals, out of 1 for each spin, with U = 1 eV on Pu: Pu, majority 0.99 × 2, 0.69, 0.38, 0.37, 0.10, 0.09 and minority 0.63, 0.27 × 2, 0.09 × 2, 0.04, 0.00. These 5f orbitals are found without spin–orbit coupling, which would mix them, so the real states are combinations of them.", "The electrons with a U may settle in several states, and this is the lowest that a search found in this cell.", "The band gap is indirect, from the zone-boundary point k = (0, 0, 0.5) to the zone-boundary point k = (0.5, 0.5, 0). Both edges of the gap belong to the majority spin. The least direct gap within one spin lies at the zone-boundary point k = (0, 0, 0.5). Here k is in the reciprocal axes of the conventional cell."]}, "run_times": {"relaxation_and_ground_state": ["r²SCAN+U single point, 12 runs: from 17 s (9 atoms, 32 k-points, light settings) to 92 s (18 atoms, 24 k-points, spin-polarised, light settings) on 4 vCPUs (Intel Xeon), summing to 8.6 min.", "r²SCAN+U single point, 6 runs (spin-polarised): from 19 s (18 atoms, 24 k-points, light settings) to 71 s (18 atoms, 72 k-points) on 16 vCPUs (Intel Xeon), summing to 3.8 min.", "r²SCAN+U search for the lowest filling of the orbitals, 2 runs (9 atoms, 9 k-points, spin-polarised, light settings): 19 to 20 s each on 4 vCPUs (Intel Xeon).", "r²SCAN+U relaxation (9 atoms, 30 k-points, spin-polarised, 9 steps): 91 s on 16 vCPUs (Intel Xeon).", "r²SCAN+U single point with band energies, 2 runs (9 atoms, 144 k-points, spin-polarised): 32 s (bands at 78 k-points) and 38 s (bands at 39 k-points) on 16 vCPUs (Intel Xeon).", "r²SCAN+U single point with band energies (9 atoms, 24 k-points, bands at 16 k-points, spin-polarised): 60 s on 4 vCPUs (Intel Xeon).", "r²SCAN+U+SOC single point with band energies (9 atoms, 24 k-points, bands at 16 k-points): 48 s on 16 vCPUs (Intel Xeon).", "Together these used 2.6 vCPU-hours."]}}